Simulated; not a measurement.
{"material": "amorphous Si₆₃H₂₇C₁₀ at 2.323 g/cm³", "family": "covalent amorphous films", "design": {"base": "Si", "second": "C", "second_percent": 10, "third": "H", "third_percent": 27, "fourth": null, "fourth_percent": 0, "packing": 104}, "nominal_atomic_percent": {"C": 10.0, "H": 27.0, "Si": 63.0}, "method": "One cell of this glass, which learned potentials quenched from the melt and DFT then relaxed. One cell's values scatter about the glass's. Springs hindered gas molecules from forming while it was hot, and where there is Si they also hinder any O from bonding to C or H. The density is an input. So fast a quench leaves far more dangling bonds than a real film has, and the composition may really crystallise or unmix. VASP then calculated the cells in r²SCAN+rVV10 at one k-point, without spin. A cell counts as relaxed if no force is over 0.15 eV/Å. A learned potential proposes how the ions follow a strain or a field, and directions in which it slides are pinned. That can leave one cell's modulus a fifth too high. The moduli are Voigt's averages, an upper bound. Neighbours are counted within 0.4 Å of the sum of their covalent radii but not across four-membered rings, and their means are over the atoms other than hydrogen. The mean bond length averages each kind of bond's median, and leaves out bonds to hydrogen. The formation energy is from the elements' crystals and molecules, whose runs had their own cutoff and k-meshes, with no correction. The electrons' responses are plain r²SCAN's. The spectrum is of independent electrons on a finer mesh, with the empty bands raised by HSE06's shift. The index is at 633 nm, from ε∞ in a finite field, with that spectrum's dispersion. A defect's absorption can pull a cell's index below √ε∞.", "check_against_measurements": {"summary": "Against measurements on deposited films, at their measured densities, this method's mean error, and its root-mean-square error in a change, were: Young's modulus 15% high and 31% (9 cases, and 4 with no value); index 31% high and 76% (10 cases, and 7 with no value); dielectric constant κ 4% low and 23% (13 cases, and 1 with no value). Over amorphous materials of all sorts, they were 1% high and 2% for 50 bond lengths, and 1% high and 13% for 53 coordination numbers. The index did no better than predicting no change. No formation energy or thermal conductivity was compared.", "properties": {"Young's modulus": {"bar": "missed, with an error in a change of 31%, against a bar of 22% and 143% for predicting no change", "least_change_taken_as_resolved": "37%"}, "dielectric constant κ": {"bar": "missed, with an error in a change of 23%, against a bar of 15% and 40% for predicting no change", "least_change_taken_as_resolved": "27%"}, "mean bond length": {"bar": "missed, with an error in a change of 2.7% among films, against a bar of 2% and 22% for predicting no change", "least_change_taken_as_resolved": "4%"}, "mean coordination number": {"bar": "missed, with an error in a change of 13% (15% among films), against a bar of 10% and 69% for predicting no change", "least_change_taken_as_resolved": "17%"}}, "failed": {"refractive index": "an error in a change of 76%, against a bar of 3.5% and 18% for predicting no change"}}, "caution": "Some of these results are doubtful; see the notes after them.", "atoms_in_the_cell": {"C": 12, "H": 32, "Si": 76}, "density_g_per_cm3": 2.323, "youngs_modulus_gpa": 105.761, "mean_coordination": 4.023, "mean_bond_length_angstrom": 2.249, "formation_energy_ev_per_atom": 0.209, "pressure_gpa": 5.709, "bulk_modulus_gpa": 79.817, "shear_modulus_gpa": 41.34, "hse06_gap_between_levels_at_gamma_ev": 0.448, "failures": ["It gave no response to a field. The electrons didn't reach self-consistency."], "structure_from_the_learned_potential": {"cubic_cell_side_angstrom": 11.821, "positions_angstrom": {"C": [[6.144, 6.07, 1.443], [4.461, 8.475, 4.773], [4.567, 3.2, 2.526], [4.826, 10.077, 2.192], [6.842, 6.216, 4.539], [7.886, 7.022, 3.865], [4.871, 6.343, 2.304], [3.912, 5.479, 4.778], [4.984, 9.037, 1.108], [5.653, 11.498, 4.564], [5.283, 2.735, 5.616], [9.109, 6.404, 3.409]], "H": [[4.615, 2.064, 5.083], [7.32, 1.678, 3.365], [5.395, 0.374, 3.768], [3.217, 10.841, 4.277], [2.786, 8.134, 10.472], [5.587, 2.734, 0.084], [8.894, 3.412, 3.141], [6.887, 5.164, 4.221], [6.044, 0.745, 0.967], [5.943, 9.967, 6.445], [10.628, 0.854, 1.004], [5.566, 2.222, 6.532], [3.786, 10.412, 2.277], [4.725, 2.553, 3.376], [8.135, 2.558, 5.322], [5.018, 11.723, 5.417], [6.579, 5.089, 1.659], [7.276, 2.575, 7.534], [9.789, 11.317, 4.7], [8.109, 11.491, 3.213], [6.992, 6.185, 5.633], [6.675, 11.726, 4.865], [5.362, 10.992, 1.927], [6.169, 2.91, 5.012], [6.004, 8.64, 1.173], [6.931, 6.788, 1.696], [9.024, 5.316, 3.336], [2.495, 4.968, 2.461], [10.151, 3.798, 1.487], [6.235, 10.179, 8.873], [3.089, 1.204, 3.945], [5.517, 3.291, 2.001]], "Si": [[3.226, 9.462, 9.917], [8.501, 8.067, 9.999], [7.583, 8.827, 3.976], [5.472, 9.751, 3.902], [10.511, 9.31, 2.621], [10.091, 6.432, 7.072], [11.642, 1.783, 5.734], [5.015, 9.872, 11.262], [10.389, 2.66, 7.409], [1.246, 4.43, 8.373], [11.655, 6.921, 10.535], [2.322, 6.365, 5.332], [1.178, 2.455, 2.414], [10.462, 6.684, 4.824], [5.869, 6.186, 11.348], [8.316, 10.92, 0.333], [6.959, 1.145, 9.779], [10.043, 7.12, 1.859], [0.497, 6.545, 2.082], [8.913, 2.183, 10.581], [3.88, 4.876, 2.972], [8.734, 9.439, 5.948], [0.502, 0.272, 2.911], [0.58, 10.084, 1.54], [5.474, 2.739, 10.421], [1.78, 2.842, 9.943], [1.225, 10.516, 9.958], [0.498, 5.579, 4.19], [2.139, 7.329, 7.486], [5.155, 5.298, 8.027], [0.998, 9.953, 5.714], [4.973, 8.835, 6.537], [8.348, 1.999, 6.675], [2.836, 4.055, 11.631], [10.83, 8.986, 4.919], [6.295, 11.742, 11.57], [0.917, 5.37, 0.149], [3.83, 7.567, 1.311], [9.627, 9.939, 10.581], [2.066, 1.074, 6.628], [0.061, 9.951, 7.9], [1.926, 8.378, 2.346], [3.612, 1.397, 9.84], [4.337, 4.25, 6.105], [0.928, 3.379, 4.543], [10.645, 1.297, 9.237], [8.487, 10.263, 2.47], [2.207, 0.089, 4.511], [1.136, 0.699, 8.762], [3.46, 0.421, 0.163], [8.233, 11.483, 6.978], [6.565, 4.643, 9.766], [6.212, 8.152, 10.168], [6.225, 11.482, 8.131], [3.076, 5.86, 8.971], [8.717, 1.95, 2.972], [3.588, 6.171, 11.212], [11.769, 7.618, 8.213], [8.358, 7.796, 7.662], [10.379, 0.728, 4.136], [11.696, 9.167, 11.29], [5.078, 6.792, 4.16], [2.568, 8.515, 4.585], [3.845, 0.05, 7.897], [3.112, 9.555, 7.635], [1.172, 0.099, 0.088], [10.637, 4.676, 8.416], [9.173, 1.182, 0.829], [9.514, 6.456, 11.356], [8.941, 4.485, 10.131], [6.07, 7.397, 7.923], [2.228, 3.386, 6.506], [3.28, 2.427, 1.402], [11.523, 3.584, 0.955], [0.01, 1.969, 11.16], [9.901, 11.05, 8.574]]}}, "structure_relaxed_by_dft": {"cubic_cell_side_angstrom": 11.821, "positions_angstrom": {"C": [[6.144, 6.067, 1.441], [4.452, 8.493, 4.767], [4.563, 3.227, 2.514], [4.831, 10.079, 2.191], [6.843, 6.248, 4.586], [7.881, 7.023, 3.887], [4.867, 6.344, 2.311], [3.891, 5.499, 4.792], [4.989, 9.022, 1.113], [5.692, 11.511, 4.561], [5.277, 2.718, 5.59], [9.073, 6.399, 3.381]], "H": [[4.594, 2.059, 5.055], [7.354, 1.651, 3.419], [5.438, 0.389, 3.758], [3.209, 10.813, 4.312], [2.847, 8.145, 10.525], [5.68, 2.715, 0.094], [8.931, 3.407, 3.188], [6.92, 5.165, 4.4], [6.096, 0.716, 0.975], [6.019, 9.929, 6.423], [10.631, 0.934, 0.955], [5.554, 2.196, 6.51], [3.783, 10.395, 2.296], [4.806, 2.564, 3.336], [8.124, 2.567, 5.341], [5.057, 11.737, 5.417], [6.586, 5.088, 1.676], [7.236, 2.562, 7.562], [9.744, 11.323, 4.74], [8.125, 11.49, 3.166], [6.936, 6.387, 5.681], [6.726, 11.718, 4.853], [5.355, 11.0, 1.908], [6.173, 2.872, 4.99], [6.002, 8.599, 1.197], [6.93, 6.799, 1.675], [8.992, 5.301, 3.352], [2.476, 4.949, 2.492], [10.068, 3.699, 1.365], [6.133, 10.169, 8.819], [3.281, 1.192, 3.77], [5.473, 3.36, 1.917]], "Si": [[3.232, 9.482, 9.955], [8.489, 8.081, 10.001], [7.59, 8.853, 3.977], [5.465, 9.771, 3.897], [10.563, 9.312, 2.593], [10.083, 6.378, 7.06], [11.597, 1.786, 5.782], [5.055, 9.818, 11.245], [10.356, 2.681, 7.451], [1.271, 4.424, 8.35], [11.621, 6.835, 10.483], [2.296, 6.413, 5.332], [1.116, 2.447, 2.435], [10.444, 6.725, 4.838], [5.866, 6.152, 11.332], [8.336, 10.886, 0.32], [6.946, 1.077, 9.793], [10.021, 7.125, 1.844], [0.479, 6.571, 2.073], [8.866, 2.168, 10.594], [3.871, 4.886, 2.993], [8.751, 9.43, 5.967], [0.52, 0.247, 2.971], [0.593, 10.123, 1.486], [5.535, 2.744, 10.433], [1.856, 2.832, 9.9], [1.2, 10.493, 9.933], [0.474, 5.602, 4.18], [2.132, 7.369, 7.503], [5.136, 5.289, 8.019], [0.96, 10.022, 5.71], [5.009, 8.834, 6.525], [8.323, 2.011, 6.697], [2.768, 4.078, 11.652], [10.822, 9.015, 4.894], [6.298, 11.678, 11.589], [0.847, 5.355, 0.162], [3.811, 7.569, 1.321], [9.678, 9.917, 10.589], [1.983, 1.084, 6.554], [0.019, 9.9, 7.895], [1.907, 8.413, 2.347], [3.678, 1.379, 9.874], [4.338, 4.239, 6.094], [0.86, 3.395, 4.558], [10.6, 1.275, 9.246], [8.532, 10.249, 2.458], [2.34, 0.197, 4.425], [1.096, 0.765, 8.835], [3.484, 0.474, 0.218], [8.204, 11.477, 6.987], [6.577, 4.639, 9.729], [6.206, 8.118, 10.152], [6.185, 11.491, 8.118], [3.072, 5.887, 8.977], [8.746, 1.943, 3.001], [3.586, 6.179, 11.214], [11.737, 7.595, 8.201], [8.369, 7.755, 7.674], [10.388, 0.705, 4.175], [11.749, 9.069, 11.252], [5.062, 6.81, 4.157], [2.536, 8.565, 4.59], [3.789, 0.079, 7.885], [3.206, 9.534, 7.699], [1.212, 0.1, 0.062], [10.688, 4.683, 8.471], [9.156, 1.163, 0.848], [9.493, 6.461, 11.354], [8.937, 4.491, 10.132], [6.069, 7.382, 7.911], [2.22, 3.385, 6.466], [3.226, 2.463, 1.427], [11.484, 3.554, 0.943], [0.06, 1.944, 11.135], [9.883, 11.022, 8.58]]}}, "notes_on_the_results": {"known_limit": "A later test found that the cells of amorphous Si₆₃H₂₇C₁₀ at 2.323 g/cm³ (a packing of 104) have partly unmixed. On average, Si is 90% of the atoms in a cell's richer half and 44% in the other, where a random mix would give about 70% and 56%. The means over the cells may therefore depend on their size, and needn't be a uniform film's. "}, "run_times": ["melt and quenches on learned NEPs in LAMMPS, and an anneal on PET-MAD-S 1.6, 6 runs (120 to 126 atoms): 5,907 to 6,972 s each on 4 vCPUs (AMD EPYC).", "r²SCAN+rVV10 relaxation in VASP, 6 runs (120 to 126 atoms): 700 to 1,447 s each on 16 vCPUs (AMD EPYC, Intel Xeon).", "r²SCAN response to a field in VASP, 3 runs (120 to 126 atoms): 1,119 to 2,568 s each on 16 vCPUs (AMD EPYC, Intel Xeon).", "r²SCAN+rVV10 force constants in VASP, 3 runs (120 to 126 atoms): 501 to 949 s each on 16 vCPUs (AMD EPYC, Intel Xeon).", "r²SCAN+rVV10 elastic constants in VASP, 6 runs (120 to 126 atoms): 840 to 1,413 s each on 16 vCPUs (AMD EPYC, Intel Xeon).", "HSE06 levels in VASP, 4 runs (120 to 126 atoms): 104 to 161 s each on 16 vCPUs (AMD EPYC).", "r²SCAN optical spectrum in VASP, 4 runs (120 to 126 atoms): 375 to 673 s each on 16 vCPUs (AMD EPYC).", "r²SCAN response to a field in VASP, with no result: 6,923 s on 16 vCPUs (AMD EPYC)."]}